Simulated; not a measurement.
{"formula": "TlZrTaO6", "space_group": "P4_2nm", "property": "electric field gradients and quadrupole couplings", "method": {"name": "r²SCAN", "program": "dft", "known_error": "In our tests on 74 crystals, 83 quadrupole couplings of various elements lay typically 10% from the measured ones, and within 25% four times in five, though small ones can be far off."}, "notes": ["The gradients are for atoms at rest. Vzz is the tensor's principal value of largest size. A coupling is the size of eQVzz/h, for the isotope's tabulated quadrupole moment Q (Stone, IAEA, INDC(NDS)-0833, 2021). A site's number counts its element's sites in the structure's order.", "Spin–orbit coupling is left out, which can move the gradients at and beside Tl and Ta. In our tests it moved some heavy elements' by next to nothing, and Bi's in Bi₂Se₃ by over half.", "We haven't compared a gradient at Tl with measurement, so the known error doesn't cover it.", "The remaining notes are on the crystal's structure and ground state.", "The gap in r²SCAN is typically 20 to 30% too narrow, by our tests."], "caution": "Some of these results are doubtful; see the notes after them.", "values": {"sites": {"Tl": {"Vzz_1e21_V_per_m2": 11.8, "asymmetry": 0.46}, "Zr": {"Vzz_1e21_V_per_m2": 5.45, "asymmetry": 0.22, "isotope": "91Zr", "quadrupole_coupling_size_MHz": 23.2, "highest_NQR_line_MHz": 6.89}, "Ta": {"Vzz_1e21_V_per_m2": 12.8, "asymmetry": 0.25, "isotope": "181Ta", "quadrupole_coupling_size_MHz": 979, "highest_NQR_line_MHz": 208}, "O1": {"Vzz_1e21_V_per_m2": 5.82, "asymmetry": 0.3, "Vzz_axis": "at right angles to c (towards a neighbouring Tl)", "isotope": "17O", "quadrupole_coupling_size_MHz": 3.6, "highest_NQR_line_MHz": 1.06}, "O2": {"Vzz_1e21_V_per_m2": 4.74, "asymmetry": 0.82, "Vzz_axis": "at 74° to its shortest bond (to Ta)", "isotope": "17O", "quadrupole_coupling_size_MHz": 2.94, "highest_NQR_line_MHz": 0.8}, "O3": {"Vzz_1e21_V_per_m2": 5.43, "asymmetry": 0.72, "Vzz_axis": "at 49° to its shortest bond (to Ta)", "isotope": "17O", "quadrupole_coupling_size_MHz": 3.36, "highest_NQR_line_MHz": 0.932}}}, "structure": {"cell": {"a": 4.898, "c": 9.749}, "sites": [["Tl", "2a", 0, 0, 0], ["Zr", "2a", 0, 0, 0.3309], ["Ta", "2a", 0, 0, 0.666], ["O", "4c", 0.1815, 0.1815, 0.5064], ["O", "4c", 0.1994, 0.1994, 0.8129], ["O", "4c", 0.2133, 0.2133, 0.1775]], "relaxed_in": "r²SCAN", "starting_structure": "a calculated one from the Alexandria database"}, "ground_state": {"method": "r²SCAN", "program": "dft", "energy_above_hull_meV_per_atom": 57, "magnetic_order": "none"}, "notes_on_the_results": {"notes": ["By Löwdin's projections, O1's p orbital along the axis of Vzz holds 1.56 electrons, and the two across it 1.71 each on average; O2's p orbital along the axis of Vzz holds 1.59 electrons, and the two across it 1.70 each on average; O3's p orbital along the axis of Vzz holds 1.58 electrons, and the two across it 1.70 each on average. These counts move charge from anions to cations, so they compare only between sites with like neighbours, and to about 0.03 electron. In our tests an imbalance of under 0.2 electron followed the gradient poorly.", "Where the asymmetry is near 1, Vzz's sign and axis say little."]}, "run_times": {"this_property": ["r²SCAN single point with electric field gradients (18 atoms, 192 k-points): 40 s on 4 vCPUs (Intel Xeon).", "r²SCAN single point (18 atoms, 192 k-points): 39 s on 4 vCPUs (Intel Xeon).", "Together these used 5.3 vCPU-minutes."]}}